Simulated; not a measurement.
{"formula": "InGa3O6", "space_group": "P-1", "property": "a calculation that gave no result", "of": {"calculation": "a search for hops in a learned potential", "settings": {"ion": "O", "by": "interstitial"}}, "method": {"name": "a search for hops in a learned potential, for the crystal as relaxed in r²SCAN", "program": "UPET 0.3.1, and the DFT code"}, "notes": ["The remaining notes are on the crystal's structure and ground state.", "The gap in r²SCAN is typically 20 to 30% too narrow, by our tests."], "caution": "Some of these results are doubtful; see the notes after them.", "structure": {"cell": {"a": 6.289, "b": 6.498, "c": 6.677, "alpha": 72, "beta": 61.95, "gamma": 75.79}, "sites": [["In", "2i", 0.0768, 0.3118, 0.195], ["Ga", "2i", 0.1081, 0.1729, 0.7089], ["Ga", "2i", 0.4052, 0.8117, 0.2941], ["Ga", "2i", 0.4222, 0.6883, 0.8169], ["O", "2i", 0.0628, 0.6664, 0.0614], ["O", "2i", 0.1295, 0.9665, 0.2635], ["O", "2i", 0.2392, 0.3233, 0.4042], ["O", "2i", 0.3013, 0.6778, 0.6035], ["O", "2i", 0.3683, 0.0101, 0.7688], ["O", "2i", 0.4555, 0.3527, 0.9321]], "relaxed_in": "r²SCAN", "starting_structure": "an ordered model of a disordered alloy, made by putting other elements into a structure from the Materials Project or the Crystallography Open Database and relaxing it with the learned potential PET-OMat"}, "ground_state": {"method": "r²SCAN", "program": "dft", "energy_above_hull_meV_per_atom": 12, "magnetic_order": "none"}, "notes_on_the_results": {"notes": ["No barrier is given for interstitial O, since the search in the learned potential failed to reach the saddle of a hop that may decide the barrier, and a second search, in PET-OMat, gave no sound path either. So DFT had no sound path to calculate. The search ran in the learned potential PET-MAD, in a supercell of 80 atoms that repeats every 9.7 Å, with the crystal's lattice held. The interstitial and its saddles were then relaxed again in a cell of 320 atoms (15.7 Å), whose energies are given. The potential has no notion of charge. The interstitial can rest in several forms. Form A is at (0.09, 0.43, 0.47), with 1 Ga at 1.99 Å and 1 O at 1.55 Å. Form B, which is 0.15 eV higher, is at (0.27, 0.59, 0.55), with 1 Ga at 1.97 Å, 1 In at 2.21 Å and 1 O at 1.54 Å. Form C, which is 0.22 eV higher, is at (0.37, 0.08, 0.86), with 1 Ga at 1.83 Å and 1 O at 1.45 Å. Form D, which is 0.29 eV higher, is a pair of O atoms 1.47 Å apart that share one O6 site. Energies are counted from the interstitial's lowest form. The interstitial's lowest hops are one from form A to form C, in which 2 atoms move together, by 3.42 and 1.01 Å, with its saddle at 0.96 eV; one from form B to form D, in which 3 atoms move together, by 2.20, 0.90 and 0.77 Å, at 0.99 eV; one from form B to form D, in which 3 atoms move together, by 3.72, 0.90 and 0.79 Å, at 1.06 eV; one from form C to form D, in which 3 atoms move together, by 3.80, 0.90 and 0.77 Å, at 1.09 eV; one from form A to form D, in which 3 atoms move together, by 2.57, 2.27 and 0.77 Å, at 1.24 eV. Of 40 candidate hops, 11 were followed to a saddle. As the potential relaxes them, without DFT, the hops that it followed to a saddle cross the crystal along [1 0 −1] at 1.24 eV, which is at best an upper limit. That figure doesn't count as a value. Halfway along, and roughly relaxed by the potential in the smaller cell, 3 hops whose saddles weren't reached lie at 0.29 eV, 0.33 eV and 0.46 eV. The search broke down there, so that is no result. Their bands had their highest images at 16.72 eV, 24.68 eV and 21.11 eV when given up, which is no result either. The search was then repeated with PET-OMat as the potential. As the potential relaxes them, without DFT, the hops that it followed to a saddle cross the crystal along b at 1.04 eV, which fails a check and may be far off. That figure doesn't count as a value. Halfway along, and roughly relaxed by the potential in the smaller cell, 3 hops whose saddles weren't reached lie at 0.35 eV, 0.36 eV and 0.80 eV. The search broke down there, so that is no result. Their bands had their highest images at 23.61 eV, 15.35 eV and 11.68 eV when given up, which is no result either. Every barrier, place, length and energy here, but the perfect crystal's, comes from structures that the learned potential relaxed and DFT didn't. Fixed settings of the search for hops, unless a run says otherwise: BFGS relaxes the defect's forms to 0.015 eV/Å or for 150 steps, whichever comes first. A band starts with 5 to 9 images between its ends, and has springs of 1 eV/Å² and the improved tangent. FIRE moves it to 0.3 eV/Å or for 25 steps, and then, with its top image climbing and looser limits for the others, to 0.04 eV/Å or for 80 steps. A band that passes a resting place is split there. A top image that hasn't settled is then moved on its own, by BFGS. A hop is given up if its ends relax to other places, if over 0.12 eV/Å is left on its top image, or if an atom jumps over 2.2 Å between images. In a larger cell BFGS relaxes each form and saddle to 0.01 eV/Å or for 110 steps, with a saddle kept from moving along its band. Any band still running 120 minutes into the search is stopped, and so is any relaxation at 180 minutes. Within one search, any second potential only recalculates the energies, with no atom moved, and its figures aren't given here.", "In hindsight, the atoms don't move in step in the hop whose moves are 3.72, 0.90 and 0.79 Å, though they're said to move together. At the top of its path, at least one of them has under a third of the fastest one's pace, for the length of its move."]}, "run_times": {"this_calculation": ["The learned potential PET-MAD, relaxations and nudged elastic bands for an interstitial's hops (81 atoms, at least 11 paths, minima and saddles relaxed again with 321 atoms): 1.8 h on 16 vCPUs (Intel Xeon).", "The learned potential PET-OMat, relaxations and nudged elastic bands for an interstitial's hops (81 atoms, at least 11 paths, minima and saddles relaxed again with 321 atoms): 2.1 h on 16 vCPUs (AMD EPYC).", "Together these used 62 vCPU-hours."]}}